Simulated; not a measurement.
{"formula": "CsBi3Se5", "space_group": "Pnma", "property": "relaxed structure and ground state", "method": {"name": "PBE", "program": "dft", "in_general": "The crystal is relaxed with density functional theory in a plane-wave PAW code, using PBE, a GGA functional, with spin. DFT starts from a learned potential's guess (PET-MAD or PET-OMat) where that lies near the starting structure, and from the starting structure too where the guess goes far. A few collinear magnetic orders are tried wherever a moment survives, and the relaxation keeps the starting symmetry unless such an order lowers it. All this is at 0 K, for perfectly ordered crystals, without zero-point energy, spin–orbit coupling, a Hubbard U or long-range dispersion forces.", "caveats": ["Spin–orbit coupling, which is left out, may narrow or close this gap. In our tests on 266 insulators with bismuth, pooled over methods from PBE and r²SCAN to hybrids and G₀W₀, it took 0.45 eV off the gap in the median, and up to 1.7."]}, "values": {"volume_Å3_per_atom": 34.31, "density_g_per_cm3": 6.21, "formation_energy_eV_per_atom": -0.596, "band_gap_eV": 0.98, "least_direct_gap_eV": 1.09, "magnetic_order": "none"}, "structure": {"cell": {"a": 23.232, "b": 4.225, "c": 12.584}, "sites": [["Cs", "4c", 0.2134, 0.25, 0.0092], ["Bi", "4c", 0.0235, 0.25, 0.136], ["Bi", "4c", 0.1208, 0.25, 0.6949], ["Bi", "4c", 0.4272, 0.25, 0.9067], ["Se", "4c", 0.0617, 0.25, 0.9156], ["Se", "4c", 0.1521, 0.25, 0.4731], ["Se", "4c", 0.3047, 0.25, 0.2495], ["Se", "4c", 0.3911, 0.25, 0.6944], ["Se", "4c", 0.481, 0.25, 0.1394]], "relaxed_in": "PBE", "starting_structure": "a measured one from the Crystallography Open Database", "before_relaxation": {"space_group": "Pnma", "cell": {"a": 22.74, "b": 4.171, "c": 12.472}, "sites": [["Cs", "4c", 0.212, 0.25, 0.0115], ["Bi", "4c", 0.0238, 0.25, 0.1366], ["Bi", "4c", 0.1237, 0.25, 0.6937], ["Bi", "4c", 0.4255, 0.25, 0.9062], ["Se", "4c", 0.0633, 0.25, 0.9154], ["Se", "4c", 0.1561, 0.25, 0.4714], ["Se", "4c", 0.3011, 0.25, 0.2526], ["Se", "4c", 0.388, 0.25, 0.6942], ["Se", "4c", 0.4808, 0.25, 0.139]]}}, "measured": ["Measured at an unlisted temperature: a = 22.740 Å, b = 4.171 Å and c = 12.472 Å (Kim et al., Chemical Communications, 2006; COD 7100873). The relaxed volume is 4.4% larger. In the measured cell, the relaxed fractional coordinates put every atom within 0.10 Å of its measured place."], "notes_on_the_results": {"notes": ["Relaxed CsBi₃Se₅: space group Pnma, 36 atoms in the primitive cell, 34.31 Å³ per atom, 6.21 g/cm³", "Neighbours: Cs has 8 Se at 3.69 to 3.97 Å. Bi1 and Bi3 have 6 Se at 2.80 to 3.18 Å [BiSe₆ octahedron, uneven bonds, angles 84 to 95°]. Bi2 has 6 Se at 2.82 to 3.25 Å [BiSe₆ octahedron, uneven bonds, angles 81 to 97°]. Se1 has 4 Bi (1 at 2.91, 2 at 2.97 and 1 at 3.10 Å) and 1 Cs at 3.72 Å. Se2 and Se4 have 3 Bi at 2.80 to 2.99 Å and 2 Cs at 3.80 to 3.97 Å. Se3 has 2 Bi at 2.82 Å (97° apart) and 3 Cs (1 at 3.69 and 2 at 3.91 Å). Se5 has 6 Bi at 2.99 to 3.25 Å.", "Formation energy: −0.596 eV per atom, from bcc Cs (space group Im-3m), rhombohedral Bi (space group R-3m) and trigonal Se (space group P3_121).", "Magnetism: no moments survive from a start with parallel spins.", "Band gap (PBE): 0.98 eV, indirect, from a point near k = (0.05, 0.17, 0.21) to the zone-boundary point k = (0, 0, 0.5). At their nearest, the two edges' k-points lie 0.29 Å⁻¹ apart. The least direct gap is 1.09 eV, at a point near k = (0.06, 0, 0.47). Spin–orbit coupling, which is left out, may narrow or close this gap. In our tests on 266 insulators with bismuth, pooled over methods from PBE and r²SCAN to hybrids and G₀W₀, it took 0.45 eV off the gap in the median, and up to 1.7. Here k is in the reciprocal axes of the conventional cell."]}, "run_times": {"this_calculation": ["The learned potential PET-MAD, first guess at the structure, which DFT may not use (36 atoms): 13 s on 4 vCPUs (AMD EPYC).", "PBE single point (36 atoms, 10 k-points, spin-polarised): 75 s on 4 vCPUs (AMD EPYC).", "PBE single point (36 atoms, 42 k-points): 19 s on 16 vCPUs (AMD EPYC).", "PBE relaxation (36 atoms, 10 k-points, 7 steps): 26 s on 16 vCPUs (AMD EPYC).", "PBE single point with band energies, 4 runs (36 atoms, 10 k-points): from 16 s (bands at 8 k-points) to 36 s (bands at 32 k-points) on 16 vCPUs (AMD EPYC), summing to 1.7 min.", "PBE single point with band energies (36 atoms, 10 k-points, bands at 5 k-points): 40 s on 4 vCPUs (AMD EPYC).", "Together these used 48 vCPU-minutes."]}}